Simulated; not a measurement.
{"formula": "Bi3InSe6", "space_group": "Cmc2_1", "property": "band gap under pressure", "method": {"name": "r²SCAN+rVV10, from cells of slightly less and more volume with the shape and atoms relaxed, at 0 K", "program": "dft", "known_error": "In our tests of r²SCAN on nine mostly stiff crystals without moments, the gap's dE/d ln V was on average 1.0 eV from the measured one and its dE/dP 7 meV per GPa, though a soft crystal's error per GPa can be many times that."}, "notes": ["The slopes leave out spin–orbit coupling, which can change them.", "The remaining notes are on the crystal's structure and ground state.", "Without spin–orbit coupling, the gap in r²SCAN+rVV10 of a compound of Pb, Bi or Po can be far wider than the real one, as it is in PbTe and Bi₂Te₃.", "With spin–orbit coupling a gap in r²SCAN+rVV10 is usually too narrow, so it needn't be nearer the real one than the gap without."], "caution": "Some of these results are doubtful; see the notes after them.", "structure": {"cell": {"a": 11.509, "b": 14.255, "c": 6.956}, "sites": [["Bi", "4a", 0, 0.0972, 0], ["Bi", "8b", 0.1865, 0.3999, 0.098], ["In", "4a", 0, 0.3011, 0.6267], ["Se", "4a", 0, 0.2769, 0.2638], ["Se", "4a", 0, 0.4642, 0.793], ["Se", "8b", 0.1627, 0.0338, 0.2977], ["Se", "8b", 0.1721, 0.2281, 0.8206]], "relaxed_in": "r²SCAN+rVV10", "starting_structure": "a calculated one from the Alexandria database"}, "values": {"gap_slope_with_pressure_meV_per_GPa": null, "gap_slope_with_log_volume_eV": null, "least_direct_gap_slope_with_log_volume_eV": 0.18, "hydrostatic_bulk_modulus_GPa": 50.0}, "ground_state": {"method": "r²SCAN+rVV10", "program": "dft", "energy_above_hull_meV_per_atom": 68, "band_gap_eV": 1.24, "band_gap_with_spin_orbit_eV": 0.86, "magnetic_order": "none"}, "notes_on_the_results": {"notes": ["With 2% less and more volume (steps of 0.02 in ln V), and the shape and atoms relaxed, the pressure changes by +1.05 and −0.95 GPa, which is a bulk modulus of 50.0 GPa. Each 1% of volume changes a by 0.26%, b by 0.42% and c by 0.32%.", "The r²SCAN+rVV10 gap changes by +1 meV when squeezed and by −25 meV when stretched. Those make no single slope, as the bottom of the conduction bands moves to another k-point when squeezed. The squeezed side alone gives a dE/d ln V of −0.05 eV and the stretched side −1.24, and neither counts as a result.", "The least direct gap changes by −7 meV when squeezed and by 0 meV when stretched, so its dE/d ln V is 0.18 eV and its dE/dP is −3.5 meV per GPa. The two sides differ, so that slope is rough.", "Its elastic constants give a hydrostatic bulk modulus of 47.2 GPa instead, so the modulus and any slopes are rough.", "A slope of under 1 eV in the volume is within the method's error, so even its sign is unsure.", "The remaining notes are on the crystal's structure and ground state.", "Another structure of this formula, one from the Materials Project in space group R3m, lies 64 meV per atom below the crystal.", "The ground state's band edges weren't searched for again with spin–orbit coupling, so its gap with that may be too wide."]}, "run_times": {"this_property": ["r²SCAN+rVV10 relaxation in a fixed cell, 8 runs (20 atoms, 64 k-points): from 50 s to 2.8 min (both of those: 7 steps) on 16 vCPUs, summing to 11 min.", "r²SCAN+rVV10 single point with band energies, 3 runs (20 atoms, 16 k-points): from 23 s to 30 s (both of those: bands at 25 k-points) on 16 vCPUs (Intel Xeon), summing to 80 s.", "Together these used 3.4 vCPU-hours."]}}